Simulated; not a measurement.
{"molecule": "ZrCl3(OCH2CF3)", "what": "The cross section and rate for the ionisation of trichloro(2,2,2-trifluoroethoxo)zirconium by electrons, with its polarisability, in the gas", "formula": "C2H2Cl3F3OZr", "ligands": {"OCH2CF3": "2,2,2-trifluoroethoxo"}, "about": "Each species is calculated as one molecule in vacuum, in its lowest form found. Molecules are chosen to fill series, and some have never been made.", "series": ["The ions of MCl3(OCH2CF3), in the gas", "The ions of ZrCl3X, in the gas"], "method": {"structure": "The lowest form found of the neutral, a singlet, from starts that the learned potential OrbMol-v2 proposed. It was relaxed in ωB97X-D3(BJ), in PySCF.", "cross_section": "The binary-encounter-Bethe (BEB) model of Kim and Rudd (Phys. Rev. A 50, 3954), a formula with no fitted constant, on the binding and kinetic energies of Hartree–Fock orbitals from PySCF 2.15.1. Those are in def2-TZVP. The level with the largest share (95%) of the orbital that ωB97X-D3(BJ)'s ion lacks is moved to ωB97M-V's vertical ionisation energy, as is any that lies above that, and the others keep Hartree–Fock's energies, which are often too deep. The rates depend strongly on those levels, so they're rougher than the peak. It's the total over all the ions that a collision gives, but leaves out excitation followed by autoionisation. Orbitals of like energies are listed together. Atoms beyond Ne have that basis uncontracted, and SBKJC core potentials, after Huo and Kim (Chem. Phys. Lett. 319, 576). Ionisation from those cores is left out.", "on_G₀W₀'s_levels": "The same sum, on ωB97X-D3(BJ)'s orbitals in that basis, with their binding energies from PySCF's G₀W₀ (density-fitted, by analytic continuation), and with no level moved. Each estimates a band of the photoelectron spectrum, without spin–orbit coupling, though beyond about 20 eV a real band often breaks up into satellites. Levels that DFT puts deeper than 40 eV only keep DFT's energies, and are marked so. A level's make-up is Löwdin's, in the free atoms' orbitals.", "dipole_and_polarisability": "ωB97M-V without its VV10 term, in PySCF, with all electrons in x2c-TZVPPall and diffuse functions. The polarisability is the electronic part alone, from the dipole in small static fields."}, "checks_against_measurements": ["On 1 measured peak cross section of a transition metal's compound, BEB on Hartree–Fock's levels is off by 0.30 Å² (2.0%), but that is too few to judge. BEB on G₀W₀'s levels is off by 9.7%.", "The rates, and the cross sections away from the peak, aren't checked.", "On 23 measured first photoelectron bands of transition metals' compounds (mostly closed shells), G₀W₀ is off by a mean of 0.25 eV (2.6%) and at most 0.7 eV, which passes the limit of 5% that was set beforehand. Their deeper levels aren't checked.", "On 16 measured polarisabilities (of hydrides, halides, three metallocenes and OsO4), ωB97M-V is off by a mean of 0.31 Å³ (3.6%), which passes the limit of 6% that was set beforehand, as do its trends. It had no case like this one, so this counts as unchecked."], "vertical_ionisation_energy_eV": {"ωB97M-V": 11.68, "PBE0-D3(BJ)": 11.12, "r²SCAN-D4": 10.74, "B2GP-PLYP-D3(BJ)": 11.8}, "Hartree–Fock_orbitals_[binding_eV,kinetic_eV,electrons]": [[12.7, 23.6, 2, "moved to the ionisation energy"], [12.9, 26.6, 4], [13.4, 22.7, 2], [13.5, 27.2, 4], [14.2, 32.8, 4], [14.5, 27.2, 2], [14.6, 38.7, 4], [17.3, 68.0, 2], [18.1, 92.8, 2], [18.2, 75.7, 4], [18.8, 68.5, 4], [19.9, 77.9, 4], [22.0, 60.9, 2], [22.9, 73.7, 4], [25.4, 69.0, 2], [28.8, 59.9, 2], [29.4, 16.2, 6], [37.3, 69.6, 2], [44.3, 41.4, 6], [44.9, 104.5, 4], [47.4, 91.1, 2], [71.4, 27.8, 2], [311.1, 436.2, 4], [560.8, 794.3, 2], [717.1, 1013.3, 6]], "BEB_cross_section_Å²": {"12 eV": 0.0336, "15 eV": 1.18, "20 eV": 4.89, "30 eV": 11.0, "50 eV": 16.9, "70 eV": 18.8, "100 eV": 19.0, "200 eV": 16.0, "500 eV": 9.86, "1000 eV": 6.1}, "its_peak": {"eV": 88, "Å²": 19.1}, "BEB_rate_coefficient_for_Maxwellian_electrons_m³_per_s": {"kT = 2 eV": {"value": 1.6e-16, "with_the_methods'_highest_and_lowest_ionisation_energies": [1.6e-16, 2e-16]}, "kT = 3 eV": {"value": 1.9e-15, "with_the_methods'_highest_and_lowest_ionisation_energies": [1.9e-15, 2.2e-15]}, "kT = 5 eV": {"value": 1.7e-14, "with_the_methods'_highest_and_lowest_ionisation_energies": [1.7e-14, 1.8e-14]}, "kT = 10 eV": {"value": 1.1e-13, "with_the_methods'_highest_and_lowest_ionisation_energies": [1.1e-13, 1.1e-13]}}, "on_G₀W₀'s_levels": {"G₀W₀_levels_[binding_eV,kinetic_eV,electrons,make-up]": [[11.8, 23.9, 2, "100% Cl 3p"], [11.9, 33.5, 4, "74% Cl 3p"], [12.4, 31.8, 4, "74% Cl 3p"], [12.5, 25.6, 2, "88% Cl 3p"], [13.0, 30.5, 2, "56% Cl 3p"], [13.0, 35.6, 2, "52% Cl 3p"], [13.3, 31.8, 4, "64% Cl 3p"], [13.4, 24.5, 2, "86% Cl 3p"], [15.3, 75.1, 2, "57% F 2p, 25% O 2p"], [15.8, 92.6, 4, "95% F 2p"], [16.1, 87.0, 2, "85% F 2p"], [17.1, 82.2, 4, "89% F 2p"], [17.4, 54.5, 2, "33% O 2p, 26% C 2p"], [17.5, 49.5, 2, "33% C 2p, 24% O 2p"], [19.6, 56.8, 2, "36% F 2p, 32% C 2p"], [20.8, 74.1, 4, "68% F 2p"], [22.9, 72.9, 2, "47% F 2p"], [24.6, 16.2, 6, "89% Cl 3s"], [25.3, 61.2, 2, "31% C 2s, 20% C 2p"], [31.8, 70.6, 2, "58% O 2s"], [38.6, 105.4, 4, "82% F 2s"], [38.8, 40.3, 4, "97% Zr 4p"], [39.4, 47.3, 2, "80% Zr 4p"], [40.0, 83.1, 2, "59% F 2s", "DFT's"], [62.8, 27.8, 2, "97% Zr 4s", "DFT's"], [284.7, 435.7, 4, "100% C 1s", "DFT's"], [524.5, 793.8, 2, "100% O 1s", "DFT's"], [675.2, 1012.8, 6, "100% F 1s", "DFT's"]], "BEB_cross_section_Å²": {"12 eV": 0.0316, "15 eV": 2.12, "20 eV": 6.68, "30 eV": 13.8, "50 eV": 20.3, "70 eV": 22.2, "100 eV": 22.2, "200 eV": 18.4, "500 eV": 11.2, "1000 eV": 6.9}, "its_peak": {"eV": 84, "Å²": 22.4}, "BEB_rate_coefficient_for_Maxwellian_electrons_m³_per_s": {"kT = 2 eV": 2.6e-16, "kT = 3 eV": 2.9e-15, "kT = 5 eV": 2.3e-14, "kT = 10 eV": 1.4e-13}, "agreement": "Its first level, at 11.84 eV, is 1% above ωB97M-V's vertical ionisation energy without its spin–orbit shift. Its peak is 17% above that on Hartree–Fock's levels, and its rate at kT = 3 eV is 48% above theirs."}, "in_ωB97M-V": {"dipole_moment_D": 2.6, "mean_polarisability_Å³": 16.9}, "atoms_in_ωB97X-D3(BJ)_Å": "Zr 0.000 0.000 0.000; Cl 1.413 -1.624 -0.882; Cl -2.156 -0.850 0.264; Cl 0.824 0.764 2.044; F 0.720 0.829 -3.801; C 1.100 1.967 -3.201; F 2.295 1.747 -2.634; F 1.254 2.906 -4.148; C 0.074 2.430 -2.177; O -0.080 1.464 -1.189; H -0.873 2.600 -2.697; H 0.427 3.369 -1.743", "run_times": ["ωB97X-D3(BJ) relaxations of a neutral species, with its vibrations, and its single points in four functionals and with spin–orbit coupling, and its ions at that structure, its Hartree–Fock orbitals and its dipole in small fields, in PySCF (12 atoms): 3,259 s on 8 vCPUs (AMD EPYC).", "ωB97X-D3(BJ) single points of a neutral and its cation, with the neutral's Hartree–Fock orbitals and G0W0 levels, in PySCF (12 atoms): 351 s on 8 vCPUs (AMD EPYC)."]}